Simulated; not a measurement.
{"step": "AlH(CH3)2Cl* → AlH(CH3)Cl* + CH3*", "face": "RuAl(110)", "about": "Part of a network of reactions for the thermal atomic layer deposition of RuAl on itself. The slab was cut from the crystal at rev-vdW-DF2's lattice (a = 2.993 Å), and is 6.3 Å thick, with its lowest 50% of atoms held and Al and Ru outermost. In rev-vdW-DF2 its surface energy is 42% above that of the lowest face that was tried, (100), at chemical potentials midway between those of the film's equilibria with its two neighbouring solids. In rev-vdW-DF2's tests of this slab with Cl, CO and an adatom, a finer k-mesh than the energies' moved an energy of adsorption by up to 0.007 eV (0.4%), a wider cell (where the site was the same) by 0.01 eV (0.6%), and more held layers by 0.05 eV (2.7%), where the percentages are of those energies' mean size. The clean slab has no moment in rev-vdW-DF2, but r²SCAN+rVV10 has a magnetic state that is 1 meV an atom lower, which isn't used.", "method": "Plane-wave PAW DFT in our DFT code. rev-vdW-DF2 made the structures and vibrations, from starts that learned potentials proposed, and r²SCAN+rVV10, optB88-vdW and RPBE are single points on those structures. optB88-vdW is close kin to rev-vdW-DF2, so their agreement shows little, and RPBE has no dispersion, so it binds large fragments too weakly. A star marks what is adsorbed. Each fragment is alone in its cell on a clean face, where a film that grows is crowded and rough. Energies are electronic, with no zero-point energy unless they say so. The slab is Al32Ru32, with its lowest 32 atoms held, in a cell of 1.01 nm² by 25 Å, with a dipole correction. Its k-mesh is 2×2 shifted for structures and 3×3 for energies, which are extrapolated from a Gaussian smearing of 0.2 eV. Each energy had a search for lower electronic states. rev-vdW-DF2's also tested for a magnet, and the other methods have spin only where it found one. Wavenumbers are with the slab held still, so by the reduced mass the stretch of a bond to one of its atoms is too low, by up to about half where that atom is much the lighter. Reactants and products are each at their lowest found, and apart, from runs that aren't among those timed here. Atoms count as bonded within 1.22 times the sum of their covalent radii plus 0.1 Å, and hollows of different stacking aren't told apart.", "search": "The learned potential PET-MAD began 36 scans and 80 guesses with the bonds half made, and refined the lowest, which it also tried at 24 other places. Another learned potential climbed from 32 copies of the lowest tops. DFT tried 2 of the lowest paths, and a lower one may exist. Moves between sites and conformers are taken to be faster than the step. One calculator jumped between all these structures, which is the likely cause of any warning on its trajectory's energy.", "known_errors": ["Against 15 barriers of small molecules on Ru, Rh, Ir and NiAl, derived from measurements (three are those of functionals that match molecular beams, one of them RPBE), the mean absolute error was 0.41 eV (46% of the mean size) in rev-vdW-DF2, 0.50 (55%) in r²SCAN+rVV10, 0.35 (39%) in optB88-vdW and 0.16 (18%) in RPBE. On average rev-vdW-DF2 put the 7 from the gas 0.56 eV (77%) too low, the 5 splittings on the surface 0.29 eV (31%) too low and the 3 recombinations 0.28 eV (22%) too high. In rev-vdW-DF2, 29 differences between them of over 0.2 eV (0.87 on average) were 58% off, and 86% had the right sign. So rev-vdW-DF2 missed our pass mark (0.2 eV and 25%, with differences under 50% off and 85% right in sign). RPBE met it. Trends between faces are barely tested. No measured case had a halogen, a precursor or a large ligand, or was on Mo or a silicide.", "In all 26 whole reactions that were checked against tabulated enthalpies (of metal halides, carbonyls and RuO₄), all four methods put the way from the gaseous precursor to the film too far uphill, by a mean 1.6 to 1.9 eV a molecule (47% to 57% of the mean size). Their spread doesn't show this error, and how it's shared among the steps is unknown.", "A random 162 steps were searched again on PET-MAD alone, about three times as hard and from another seed. In rev-vdW-DF2 its top was over 0.1 eV lower (about 14% of a typical barrier) in 24, and that much higher in 11. Only 10 of the lower ones were converged saddles that lead to the products, and those were at most 0.5 eV lower.", "As a test of the program alone, VASP made r²SCAN+rVV10 single points on the same structures for 1099 steps of smaller fragments without spin. Its barriers differed from our DFT code's by a mean 0.004 eV (0.6% of their mean size), and by at most 0.03."], "outcome": "On the lowest proposed path DFT couldn't converge this step's saddle, so the barrier is only an estimate, which may be too high or too low. The top is no stationary point: DFT relaxed it with its reacting coordinates held where PET-MAD's path was highest, and with springs on any other bond within the adsorbate that was about to part. ", "reaction_energy_eV": {"rev-vdW-DF2": -0.77, "r²SCAN+rVV10": -0.78, "optB88-vdW": -0.71, "RPBE": -0.81, "range": "0.10 eV, 13% of their mean size (0.07 eV without RPBE)", "signs": "agree"}, "in_rev-vdW-DF2": {"apart": {"AlH(CH3)2Cl*": "Al to 1 Al and 2 Ru; C to 1 Ru; Cl to 1 Al and 2 Ru; H to 1 Al and 2 Ru", "AlH(CH3)Cl*": "Al to 1 Al and 2 Ru; Cl to 1 Ru; H to 1 Ru", "CH3*": "C to 1 Al and 2 Ru"}, "at_the_top": {"bonds_to_the_slab_Å": {"Al1–Ru(s)": [2.48, 2.7], "Al1–Al(s)": [2.64], "C2–Ru(s)": [2.23], "Cl10–Ru(s)": [2.57, 2.74], "Cl10–Al(s)": [2.63], "H11–Ru(s)": [1.84, 1.87], "H11–Al(s)": [1.86]}, "own_bonds_Å": {"Al1–C2": 2.4, "Al1–C6": 1.95, "Al1–Cl10": 2.59, "Al1–H11": 1.89}, "bader_charge_e": -0.37, "bader_charges_e": {"Al1": 1.99, "C2": -0.41, "C6": -0.72, "Cl10": -0.69}, "work_function_eV": {"clean": 4.91, "with_it": 4.59}, "d_band_centre_of_the_bonded_atoms_when_clean_eV": -0.83, "largest_move_of_a_slab_atom_Å": 0.26, "wavenumbers_cm-1": "103i 41 77 91 108 116 131 141 152 203 257 264 386 601 639 657 668 701 748 962 1177 1211 1236 1361 1383 1395 1402 2656 2872 2939 2964 3015 3023"}}, "notes": ["Past the top further bonds part, to give Al(CH3)* + CH3* + Cl* + H*, so the path doesn't end at the equation's products, and any backward rate follows only from detailed balance."], "run_times": ["a search for a fragment's poses with the learned potential PET-MAD (75 atoms): 351 s on 16 vCPUs (Intel Xeon).", "a search for a step's saddles with the learned potential PET-MAD (75 atoms): 2,793 s on 16 vCPUs (Intel Xeon).", "rev-vdW-DF2 search for a saddle and its ends in our DFT code, with the learned potential PET-MAD choosing the steps (75 atoms): 2,483 s on 16 vCPUs (Intel Xeon).", "rev-vdW-DF2 relaxation of a slab in our DFT code (64 atoms): 22 s on 16 vCPUs (AMD EPYC).", "rev-vdW-DF2 single point on a slab in our DFT code, with a search for lower electronic states, 3 runs (64 to 75 atoms): 15 to 674 s each on 16 vCPUs (AMD EPYC, Intel Xeon).", "r²SCAN+rVV10 single point on a slab in our DFT code, with a search for lower electronic states, 2 runs (64 to 75 atoms): 139 to 202 s each on 16 vCPUs (Intel Xeon).", "optB88-vdW single point on a slab in our DFT code, with a search for lower electronic states, 2 runs (64 to 75 atoms): 29 to 40 s each on 16 vCPUs (AMD EPYC).", "RPBE single point on a slab in our DFT code, with a search for lower electronic states, 2 runs (64 to 75 atoms): 24 to 27 s each on 16 vCPUs (AMD EPYC).", "searches for saddles and their ends with a learned potential, and not DFT (75 atoms): 15 s on one shared H100.", "rev-vdW-DF2 force constants of an adsorbate by finite differences in our DFT code, 2 runs (75 atoms): 277 to 461 s each on 16 vCPUs (AMD EPYC, Intel Xeon)."]}